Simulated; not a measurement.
{"formula": "Fe2Pt8Ga", "space_group": "C2/m", "property": "plasma frequency and Fermi velocity", "method": {"name": "r²SCAN", "program": "The DFT code and BoltzTraP2 26.3.1", "known_error": "In our tests on 28 metals, its plasma frequencies missed the measured ones by 13% in the median and were mostly too high, most of all in the magnets Fe and FeSn, at 1.7 and 2.6 times the measured."}, "notes": ["BoltzTraP2 interpolated the bands from 7352 irreducible k-points. The sums over the Fermi surface are at 300 K, without spin–orbit coupling. The plasma frequency is Drude's, unscreened. All electrons are taken to have one mean free path λ, which isn't calculated. Correlations that make electrons heavier are left out.", "These are the figures of the magnetic order that is given, and can change much with that order.", "The remaining notes are on the crystal's structure and ground state.", "r²SCAN puts the magnetic metals Cr, Fe and Co too low in energy beside many of their compounds, so one that has been made can seem unstable, most of all where that element is among its competing phases.", "r²SCAN can give a metal moments that are too large, or that the real one lacks, and can choose the wrong order."], "structure": {"cell": {"a": 13.838, "b": 3.969, "c": 6.134, "beta": 105.09}, "sites": [["Fe", "4i", 0.2764, 0, 0.352], ["Pt", "4i", 0.0978, 0, 0.4596], ["Pt", "4i", 0.1787, 0, 0.923], ["Pt", "4i", 0.3524, 0, 0.7922], ["Pt", "4i", 0.455, 0, 0.2676], ["Ga", "2a", 0, 0, 0]], "relaxed_in": "r²SCAN", "starting_structure": "a calculated one from the Alexandria database"}, "values": {"plasma_frequency_eV": 3.48, "rms_fermi_velocity_1e5_m_per_s": 3.2, "resistivity_times_mean_free_path_1e-16_ohm_m2": 16.2, "lowest_plasma_frequency_eV": 3.22, "highest_plasma_frequency_eV": 3.65, "resistivity_times_mean_free_path_along_best_axis_1e-16_ohm_m2": 13.8, "resistivity_times_mean_free_path_along_worst_axis_1e-16_ohm_m2": 19.9, "spin_polarisation_of_current_percent": 40}, "ground_state": {"method": "r²SCAN", "program": "dft", "energy_above_hull_meV_per_atom": 70, "magnetic_order": "ferromagnetic"}, "notes_on_the_results": {"notes": ["The plasma frequency is 3.65 eV along [10−1], 3.56 along b and 3.22 at 21° from the normal to the ab plane, with a root mean square of 3.48.", "The resistivity times λ is 13.8 × 10⁻¹⁶ Ω m² along b, 16.0 along [10−1] and 19.9 at 22° from the normal to the ab plane, with a harmonic mean of 16.2.", "The mean plasma frequency is 2.91 eV for the majority spin and 1.91 eV for the minority spin, which add in squares. In these sums the two spins have 0.22 and 0.45 states per eV and atom, with root-mean-square velocities of 4.62 and 2.16 × 10⁵ m/s. With one relaxation time, the current's spin polarisation is 40%, in favour of the majority spin."]}, "run_times": {"this_property": ["r²SCAN single point with band energies, 35 runs (11 atoms, 640 k-points, spin-polarised): from 26 s (bands at 387 k-points) to 2.5 min (bands at 391 k-points) on 16 vCPUs, summing to 30 min.", "BoltzTraP2, band interpolation and Boltzmann transport, 4 runs (11 atoms, 16 bands): from 8 s (128 irreducible k-points) to 54 s (2,740 irreducible k-points) on 4 vCPUs (AMD EPYC), summing to 83 s.", "BoltzTraP2, band interpolation and Boltzmann transport (11 atoms, 16 bands, 7,352 irreducible k-points): 2.6 min on 32 vCPUs (AMD EPYC).", "Together these used 9.4 vCPU-hours."]}}